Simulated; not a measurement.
{"formula": "ZrP2O7", "space_group": "Pnnm", "property": "dielectric response", "method": {"name": "r²SCAN perturbation theory, at 0 K", "program": "dft", "known_error": "In our tests against measurements, in r²SCAN, electronic permittivities under 5, in transition metals' compounds, were typically 10% off (4 crystals)."}, "notes": ["The indices and the reflectance, at normal incidence, hold well below the gap and above the vibrations, and the polarisability is by Clausius and Mossotti's relation. A single permittivity is a mean over directions, and the single index and the reflectance follow from the mean electronic permittivity. The principal indices are listed lowest first, and the birefringence is their spread.", "Tensors have x along a and y in the plane of a and b, and a Born tensor is that of the atom at its site's listed position, with a row for each direction of the field. An element's sites are numbered in the structure's order.", "The listed frequencies are harmonic, at Γ and transverse, with each degenerate set given once, and a negative one is imaginary. Stability away from Γ wasn't calculated.", "The remaining notes are on the crystal's structure and ground state.", "A real form can lie above another if it is made at high pressure or temperature. DFT can also misrank two forms, as r²SCAN puts rutile above anatase, and hcp Co above bcc.", "The gap in r²SCAN is typically 20 to 30% too narrow, by our tests."], "caution": "The crystal's structure or ground state is in some doubt; see the notes after the results.", "values": {"static_permittivity": null, "electronic_permittivity": 2.68, "ionic_permittivity": null, "refractive_index": 1.64, "principal_refractive_indices": [1.62, 1.639, 1.649], "birefringence": 0.028, "reflectance_below_the_gap": 0.058, "electronic_polarisability_Å3_per_formula_unit": 13.4, "static_permittivity_tensor": null, "electronic_permittivity_tensor": [[2.63, 0, 0], [0, 2.69, 0], [0, 0, 2.72]], "born_charges_e": [{"site": "Zr", "mean": 5.81, "tensor": [[5.45, 0.18, 0], [0.13, 5.85, 0], [0, 0, 6.13]]}, {"site": "P", "mean": 4.52, "tensor": [[4.67, 0.22, 0], [0.19, 4.52, 0], [0, 0, 4.38]]}, {"site": "O1", "mean": -2.13, "tensor": [[-3.33, 1.57, 0], [1.48, -2.09, 0], [0, 0, -0.98]]}, {"site": "O2", "mean": -2.14, "tensor": [[-1.51, -1.15, 0], [-1.11, -3.8, 0], [0, 0, -1.12]]}, {"site": "O3", "mean": -2.11, "tensor": [[-2.11, 0.5, -1.34], [0.5, -1.3, 0.58], [-1.38, 0.6, -2.92]]}], "infrared_active_frequencies_cm-1": [22, 41, 72, 117, 145, 161, 244, 256, 267, 274, 293, 375, 383, 388, 509, 517, 564, 585, 592, 992, 993, 1087, 1093, 1098, 1181, 1184], "permittivity_that_each_adds": null, "other_optical_frequencies_cm-1": [-35, 26, 30, 79, 111, 191, 198, 230, 243, 250, 298, 307, 355, 362, 377, 380, 385, 548, 558, 561, 563, 594, 715, 726, 1088, 1089, 1089, 1090, 1143, 1173, 1285], "highest_polar_longitudinal_frequency_cm-1": 1278}, "structure": {"cell": {"a": 6.797, "b": 8.482, "c": 5.442}, "sites": [["Zr", "2a", 0, 0, 0], ["P", "4g", 0.1889, 0.3932, 0], ["O", "2c", 0, 0.5, 0], ["O", "4g", 0.1189, 0.2242, 0], ["O", "8h", 0.198, 0.933, 0.2691]], "relaxed_in": "r²SCAN", "starting_structure": "a measured one from the Crystallography Open Database"}, "ground_state": {"method": "r²SCAN", "program": "dft", "energy_above_hull_meV_per_atom": 19, "magnetic_order": "none"}, "notes_on_the_results": {"notes": ["The static permittivity is too unsure to count as a result. A vibration at Γ is imaginary, at 35i cm⁻¹, so in r²SCAN the crystal would distort, unless zero-point motion or heat holds it. The ions' response holds only at a minimum. Moving the atoms along the vibration at 35i cm⁻¹ would lower the space group to P2_1/c. As calculated, the static permittivity would be 7.76 along a, 8.30 along b and 8.18 along c, with a mean of 8.08.", "The lowest optical vibration's kinetic energy is 97% O, and the highest one's 66% O and 34% P.", "By site, the lowest vibration's kinetic energy is 83% O3 and 15% O2.", "The structure's symmetry forbids piezoelectricity.", "The remaining notes are on the crystal's structure and ground state.", "Its volume ends 6% larger than in the measured structure from which it began, which is beyond the usual error.", "The crystal lies 19 meV per atom above another structure of this formula, one built by analogy with a form of HfP₂O₇, in space group P2_1/c."]}, "run_times": {"this_property": ["r²SCAN DFPT Γ-point phonons, permittivity and Born charges with their ground state (20 atoms, 36 k-points, further k-points of its own for the field's response): 35 s on 16 vCPUs (AMD EPYC)."]}}